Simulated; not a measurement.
{"series": "dissociative adsorption, as the site's atoms change (reaction: SiHCl₃(g) → SiCl₃* + H*; crystal: Si; face: (001)-2×1; cover of the other sites: none; site: neighbouring atoms of two dimers in one row)", "what_changes": "the site's atoms", "about": "These values are gathered from the members' own records, and the series may have further members that aren't given here. A pair of members is compared in the methods that have both. The methods disagree on it if two put it in opposite orders, each by more than any stated margin, and it's otherwise too close to tell if one is within that margin. Signs are counted likewise. A percentage is null where the mean size is within the margin. Agreement between methods doesn't show that they're right.", "quantities": [{"quantity": "the barrier from the lowest earlier minimum on the surface to the saddle, in eV", "methods_and_checks": ["Plane-wave PAW DFT on slabs in the DFT code, with no zero-point terms. A learned potential proposed the structures, r²SCAN+rVV10 converged them, and any other method is a single point on those. This sort of step missed our check against measurements. Against 3 measured activation energies of hydrides' and HCl's sticking on Si(001) and Ge(001), with zero-point terms added and the lowest of our mechanisms for each, r²SCAN+rVV10 was off by 0.33 eV on average (98% of their mean size), and too low in each. On the same structures the error was 0.26 eV (77%) in HSE06-D3(BJ), 0.21 eV (62%) in rev-vdW-DF2, 0.19 eV (57%) in RPBE. An apparent activation energy of sticking is only a rough measure of the saddle's energy from the gas. RPBE has no dispersion term, so can put a state that dispersion binds, as it does a large adsorbed molecule, far too high. The methods' agreement is therefore also counted without it."], "members": [{"member": "at neighbouring atoms of two dimers in one row (bare Ge and bare Ge)", "note": "Its own record lists a doubt.", "r²SCAN+rVV10": 0.45, "HSE06-D3(BJ)": 0.56, "rev-vdW-DF2": 0.46, "RPBE": 0.43}, {"member": "at neighbouring atoms of two dimers in one row (bare Si and bare Ge)", "note": "Its own record lists a doubt.", "r²SCAN+rVV10": 0.38, "HSE06-D3(BJ)": 0.46, "rev-vdW-DF2": 0.39, "RPBE": 0.49}, {"member": "at neighbouring atoms of two dimers in one row (bare Si and bare Si)", "note": "Its own record lists a doubt.", "r²SCAN+rVV10": 0.28, "HSE06-D3(BJ)": 0.22, "rev-vdW-DF2": 0.23, "RPBE": 0.34}], "agreement": {"margin": 0.03, "all methods but RPBE": {"on_each_member's_sign": {"agree": 3, "disagree": 0}, "on_each_pair's_order": {"agree": 3, "disagree": 0}}, "all methods": {"on_each_member's_sign": {"agree": 3, "disagree": 0}, "on_each_pair's_order": {"agree": 2, "disagree": 1}}, "HSE06-D3(BJ) against r²SCAN+rVV10": {"on_each_member's_sign": {"agree": 3, "disagree": 0}, "on_each_pair's_order": {"agree": 3, "disagree": 0}, "mean_difference": 0.0433, "mean_absolute_difference_as_percent_of_the_mean_size": 22.5, "mean_absolute_difference_in_changes_between_members_as_percent_of_their_mean_size": 100.0}, "rev-vdW-DF2 against r²SCAN+rVV10": {"on_each_member's_sign": {"agree": 3, "disagree": 0}, "on_each_pair's_order": {"agree": 3, "disagree": 0}, "mean_difference": -0.01, "mean_absolute_difference_as_percent_of_the_mean_size": 6.3, "mean_absolute_difference_in_changes_between_members_as_percent_of_their_mean_size": 35.3}, "RPBE against r²SCAN+rVV10": {"on_each_member's_sign": {"agree": 3, "disagree": 0}, "on_each_pair's_order": {"agree": 2, "disagree": 1}, "mean_difference": 0.05, "mean_absolute_difference_as_percent_of_the_mean_size": 17.1, "mean_absolute_difference_in_changes_between_members_as_percent_of_their_mean_size": 76.5}}}, {"quantity": "the largest rise on the whole way from the reactants to the products, any desorption included, in eV", "methods_and_checks": ["Plane-wave PAW DFT on slabs in the DFT code, with no zero-point terms. A learned potential proposed the structures, r²SCAN+rVV10 converged them, and any other method is a single point on those. This sort of step missed our check against measurements. Against 3 measured activation energies of hydrides' and HCl's sticking on Si(001) and Ge(001), with zero-point terms added and the lowest of our mechanisms for each, r²SCAN+rVV10 was off by 0.33 eV on average (98% of their mean size), and too low in each. On the same structures the error was 0.26 eV (77%) in HSE06-D3(BJ), 0.21 eV (62%) in rev-vdW-DF2, 0.19 eV (57%) in RPBE. An apparent activation energy of sticking is only a rough measure of the saddle's energy from the gas. RPBE has no dispersion term, so can put a state that dispersion binds, as it does a large adsorbed molecule, far too high. The methods' agreement is therefore also counted without it."], "members": [{"member": "at neighbouring atoms of two dimers in one row (bare Ge and bare Ge)", "note": "Its own record lists a doubt.", "r²SCAN+rVV10": 0.45, "HSE06-D3(BJ)": 0.56, "rev-vdW-DF2": 0.46, "RPBE": 0.77}, {"member": "at neighbouring atoms of two dimers in one row (bare Si and bare Ge)", "note": "Its own record lists a doubt.", "r²SCAN+rVV10": 0.38, "HSE06-D3(BJ)": 0.46, "rev-vdW-DF2": 0.39, "RPBE": 0.69}, {"member": "at neighbouring atoms of two dimers in one row (bare Si and bare Si)", "note": "Its own record lists a doubt.", "r²SCAN+rVV10": 0.28, "HSE06-D3(BJ)": 0.22, "rev-vdW-DF2": 0.23, "RPBE": 0.51}], "agreement": {"margin": 0.03, "all methods but RPBE": {"on_each_member's_sign": {"agree": 3, "disagree": 0}, "on_each_pair's_order": {"agree": 3, "disagree": 0}}, "all methods": {"on_each_member's_sign": {"agree": 3, "disagree": 0}, "on_each_pair's_order": {"agree": 3, "disagree": 0}}, "HSE06-D3(BJ) against r²SCAN+rVV10": {"on_each_member's_sign": {"agree": 3, "disagree": 0}, "on_each_pair's_order": {"agree": 3, "disagree": 0}, "mean_difference": 0.0433, "mean_absolute_difference_as_percent_of_the_mean_size": 22.5, "mean_absolute_difference_in_changes_between_members_as_percent_of_their_mean_size": 100.0}, "rev-vdW-DF2 against r²SCAN+rVV10": {"on_each_member's_sign": {"agree": 3, "disagree": 0}, "on_each_pair's_order": {"agree": 3, "disagree": 0}, "mean_difference": -0.01, "mean_absolute_difference_as_percent_of_the_mean_size": 6.3, "mean_absolute_difference_in_changes_between_members_as_percent_of_their_mean_size": 35.3}, "RPBE against r²SCAN+rVV10": {"on_each_member's_sign": {"agree": 3, "disagree": 0}, "on_each_pair's_order": {"agree": 3, "disagree": 0}, "mean_difference": 0.287, "mean_absolute_difference_as_percent_of_the_mean_size": 77.5, "mean_absolute_difference_in_changes_between_members_as_percent_of_their_mean_size": 52.9}}}, {"quantity": "the saddle's energy from the gas, in eV", "methods_and_checks": ["Plane-wave PAW DFT on slabs in the DFT code, with no zero-point terms. A learned potential proposed the structures, r²SCAN+rVV10 converged them, and any other method is a single point on those. This sort of step missed our check against measurements. Against 3 measured activation energies of hydrides' and HCl's sticking on Si(001) and Ge(001), with zero-point terms added and the lowest of our mechanisms for each, r²SCAN+rVV10 was off by 0.33 eV on average (98% of their mean size), and too low in each. On the same structures the error was 0.26 eV (77%) in HSE06-D3(BJ), 0.21 eV (62%) in rev-vdW-DF2, 0.19 eV (57%) in RPBE. An apparent activation energy of sticking is only a rough measure of the saddle's energy from the gas. RPBE has no dispersion term, so can put a state that dispersion binds, as it does a large adsorbed molecule, far too high. The methods' agreement is therefore also counted without it."], "members": [{"member": "at neighbouring atoms of two dimers in one row (bare Ge and bare Ge)", "note": "Its own record lists a doubt.", "r²SCAN+rVV10": 0.01, "HSE06-D3(BJ)": -0.09, "rev-vdW-DF2": 0.04, "RPBE": 0.77}, {"member": "at neighbouring atoms of two dimers in one row (bare Si and bare Ge)", "note": "Its own record lists a doubt.", "r²SCAN+rVV10": -0.02, "HSE06-D3(BJ)": -0.14, "rev-vdW-DF2": -0.02, "RPBE": 0.69}, {"member": "at neighbouring atoms of two dimers in one row (bare Si and bare Si)", "note": "Its own record lists a doubt.", "r²SCAN+rVV10": -0.13, "HSE06-D3(BJ)": -0.33, "rev-vdW-DF2": -0.17, "RPBE": 0.51}], "agreement": {"margin": 0.03, "all methods but RPBE": {"on_each_member's_sign": {"agree": 1, "disagree": 1, "too_close_to_tell": 1}, "on_each_pair's_order": {"agree": 2, "disagree": 0, "too_close_to_tell": 1}}, "all methods": {"on_each_member's_sign": {"agree": 0, "disagree": 3}, "on_each_pair's_order": {"agree": 2, "disagree": 0, "too_close_to_tell": 1}}, "HSE06-D3(BJ) against r²SCAN+rVV10": {"on_each_member's_sign": {"agree": 1, "disagree": 0, "too_close_to_tell": 2}, "on_each_pair's_order": {"agree": 2, "disagree": 0, "too_close_to_tell": 1}, "mean_difference": -0.14, "mean_absolute_difference_as_percent_of_the_mean_size": 262.5, "mean_absolute_difference_in_changes_between_members_as_percent_of_their_mean_size": 71.4}, "rev-vdW-DF2 against r²SCAN+rVV10": {"on_each_member's_sign": {"agree": 1, "disagree": 0, "too_close_to_tell": 2}, "on_each_pair's_order": {"agree": 2, "disagree": 0, "too_close_to_tell": 1}, "mean_difference": -0.00333, "mean_absolute_difference_as_percent_of_the_mean_size": 43.8, "mean_absolute_difference_in_changes_between_members_as_percent_of_their_mean_size": 50.0}, "RPBE against r²SCAN+rVV10": {"on_each_member's_sign": {"agree": 0, "disagree": 1, "too_close_to_tell": 2}, "on_each_pair's_order": {"agree": 2, "disagree": 0, "too_close_to_tell": 1}, "mean_difference": 0.703, "mean_absolute_difference_as_percent_of_the_mean_size": 1318.7, "mean_absolute_difference_in_changes_between_members_as_percent_of_their_mean_size": 85.7}}}, {"quantity": "the adsorption energy, in eV", "methods_and_checks": ["Plane-wave PAW DFT on slabs in the DFT code, with no zero-point terms. A learned potential proposed the structures, r²SCAN+rVV10 converged them, and any other method is a single point on those. This sort of step missed our check against measurements. Against 3 measured activation energies of hydrides' and HCl's sticking on Si(001) and Ge(001), with zero-point terms added and the lowest of our mechanisms for each, r²SCAN+rVV10 was off by 0.33 eV on average (98% of their mean size), and too low in each. On the same structures the error was 0.26 eV (77%) in HSE06-D3(BJ), 0.21 eV (62%) in rev-vdW-DF2, 0.19 eV (57%) in RPBE. An apparent activation energy of sticking is only a rough measure of the saddle's energy from the gas. RPBE has no dispersion term, so can put a state that dispersion binds, as it does a large adsorbed molecule, far too high. The methods' agreement is therefore also counted without it."], "members": [{"member": "at neighbouring atoms of two dimers in one row (bare Ge and bare Ge)", "note": "Its own record lists a doubt.", "r²SCAN+rVV10": -0.43, "HSE06-D3(BJ)": -0.65, "rev-vdW-DF2": -0.43, "RPBE": 0.34}, {"member": "at neighbouring atoms of two dimers in one row (bare Si and bare Ge)", "note": "Its own record lists a doubt.", "r²SCAN+rVV10": -0.4, "HSE06-D3(BJ)": -0.59, "rev-vdW-DF2": -0.41, "RPBE": 0.21}, {"member": "at neighbouring atoms of two dimers in one row (bare Si and bare Si)", "note": "Its own record lists a doubt.", "r²SCAN+rVV10": -0.41, "HSE06-D3(BJ)": -0.55, "rev-vdW-DF2": -0.39, "RPBE": 0.17}], "agreement": {"margin": 0.03, "all methods but RPBE": {"on_each_member's_sign": {"agree": 3, "disagree": 0}, "on_each_pair's_order": {"agree": 0, "disagree": 0, "too_close_to_tell": 3}}, "all methods": {"on_each_member's_sign": {"agree": 0, "disagree": 3}, "on_each_pair's_order": {"agree": 0, "disagree": 3}}, "HSE06-D3(BJ) against r²SCAN+rVV10": {"on_each_member's_sign": {"agree": 3, "disagree": 0}, "on_each_pair's_order": {"agree": 0, "disagree": 0, "too_close_to_tell": 3}, "mean_difference": -0.183, "mean_absolute_difference_as_percent_of_the_mean_size": 44.4, "mean_absolute_difference_in_changes_between_members_as_percent_of_their_mean_size": null}, "rev-vdW-DF2 against r²SCAN+rVV10": {"on_each_member's_sign": {"agree": 3, "disagree": 0}, "on_each_pair's_order": {"agree": 0, "disagree": 0, "too_close_to_tell": 3}, "mean_difference": 0.00333, "mean_absolute_difference_as_percent_of_the_mean_size": 2.4, "mean_absolute_difference_in_changes_between_members_as_percent_of_their_mean_size": null}, "RPBE against r²SCAN+rVV10": {"on_each_member's_sign": {"agree": 0, "disagree": 3}, "on_each_pair's_order": {"agree": 0, "disagree": 0, "too_close_to_tell": 3}, "mean_difference": 0.653, "mean_absolute_difference_as_percent_of_the_mean_size": 158.1, "mean_absolute_difference_in_changes_between_members_as_percent_of_their_mean_size": null}}}, {"quantity": "the reaction energy, in eV", "methods_and_checks": ["Plane-wave PAW DFT on slabs in the DFT code, with no zero-point terms. A learned potential proposed the structures, r²SCAN+rVV10 converged them, and any other method is a single point on those. This sort of step missed our check against measurements. Against 3 measured activation energies of hydrides' and HCl's sticking on Si(001) and Ge(001), with zero-point terms added and the lowest of our mechanisms for each, r²SCAN+rVV10 was off by 0.33 eV on average (98% of their mean size), and too low in each. On the same structures the error was 0.26 eV (77%) in HSE06-D3(BJ), 0.21 eV (62%) in rev-vdW-DF2, 0.19 eV (57%) in RPBE. An apparent activation energy of sticking is only a rough measure of the saddle's energy from the gas. RPBE has no dispersion term, so can put a state that dispersion binds, as it does a large adsorbed molecule, far too high. The methods' agreement is therefore also counted without it."], "members": [{"member": "at neighbouring atoms of two dimers in one row (bare Ge and bare Ge)", "note": "Its own record lists a doubt.", "r²SCAN+rVV10": -1.75, "HSE06-D3(BJ)": -1.88, "rev-vdW-DF2": -1.29, "RPBE": -0.55}, {"member": "at neighbouring atoms of two dimers in one row (bare Si and bare Ge)", "note": "Its own record lists a doubt.", "r²SCAN+rVV10": -2.05, "HSE06-D3(BJ)": -2.16, "rev-vdW-DF2": -1.61, "RPBE": -0.89}, {"member": "at neighbouring atoms of two dimers in one row (bare Si and bare Si)", "note": "Its own record lists a doubt.", "r²SCAN+rVV10": -2.39, "HSE06-D3(BJ)": -2.51, "rev-vdW-DF2": -2.02, "RPBE": -1.3}], "agreement": {"margin": 0.03, "all methods but RPBE": {"on_each_member's_sign": {"agree": 3, "disagree": 0}, "on_each_pair's_order": {"agree": 3, "disagree": 0}}, "all methods": {"on_each_member's_sign": {"agree": 3, "disagree": 0}, "on_each_pair's_order": {"agree": 3, "disagree": 0}}, "HSE06-D3(BJ) against r²SCAN+rVV10": {"on_each_member's_sign": {"agree": 3, "disagree": 0}, "on_each_pair's_order": {"agree": 3, "disagree": 0}, "mean_difference": -0.12, "mean_absolute_difference_as_percent_of_the_mean_size": 5.8, "mean_absolute_difference_in_changes_between_members_as_percent_of_their_mean_size": 3.1}, "rev-vdW-DF2 against r²SCAN+rVV10": {"on_each_member's_sign": {"agree": 3, "disagree": 0}, "on_each_pair's_order": {"agree": 3, "disagree": 0}, "mean_difference": 0.423, "mean_absolute_difference_as_percent_of_the_mean_size": 20.5, "mean_absolute_difference_in_changes_between_members_as_percent_of_their_mean_size": 14.1}, "RPBE against r²SCAN+rVV10": {"on_each_member's_sign": {"agree": 3, "disagree": 0}, "on_each_pair's_order": {"agree": 3, "disagree": 0}, "mean_difference": 1.15, "mean_absolute_difference_as_percent_of_the_mean_size": 55.7, "mean_absolute_difference_in_changes_between_members_as_percent_of_their_mean_size": 17.2}}}]}